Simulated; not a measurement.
{"formula": "In4Sb3As", "space_group": "P-43m", "property": "surface energy and work function", "of": {"face": "(1 1 1)", "terminations": ["3 In, with Sb3As at 0.89 Å beneath it as cut", "In, with Sb3As at 2.68 Å beneath it as cut"]}, "method": {"name": "r²SCAN+rVV10 on a slab", "program": "dft", "known_error": "In our r²SCAN tests, work functions were 0.2 eV too low on average and up to 0.7 (37 faces of 16 crystals), and five elements' mean surface energies within 21% of measurement; compounds' are untested."}, "notes": ["The surface stress is rough: in our test on one face of a metal, it went from 0.8 to 1.9 N/m with the mesh and the thickness.", "The cut parts a slightly buckled plane of atoms, and a face that ends in the whole plane can have very different values.", "The cut breaks 8.4 In–Sb (2.81 Å) bonds per nm², for the two new faces together.", "The slab's two sides differ, so its energy and stress are their means, and any pair of numbers is in the order of the terminations.", "The slab is bare and stoichiometric. A learned potential (PET-OMat) chose its cut and starting positions, from which r²SCAN+rVV10 relaxed it, with its middle held. A reconstruction may have been missed, and no other thickness was tried.", "The values leave out spin–orbit coupling."], "caution": "The crystal's structure or ground state is in some doubt; see the notes after the results.", "structure": {"cell": {"a": 6.413}, "sites": [["In", "4e", 0.2413, 0.2413, 0.2413], ["Sb", "3c", 0, 0.5, 0.5], ["As", "1a", 0, 0, 0]], "relaxed_in": "r²SCAN+rVV10", "starting_structure": "an ordered model of a disordered alloy, made by putting other elements into a structure from the Materials Project or the Crystallography Open Database and relaxing it with the learned potential PET-OMat", "slab": {"atoms": 24, "thickness_A": 11.1, "surface_cell": {"a": 9.07, "b": 9.07, "gamma": 60.0}}}, "values": {"mean_surface_energy_J_per_m2": 0.78, "work_function_eV": [4.44, 4.71], "mean_tensile_surface_stress_averaged_over_directions_N_per_m": 1.1, "outer_atoms_move_out_from_slab_middle_A": [{"In": -0.76}, {"In": -0.08}]}, "ground_state": {"method": "r²SCAN+rVV10", "program": "dft", "energy_above_hull_meV_per_atom": 15, "magnetic_order": "none"}, "notes_on_the_results": {"notes": ["Another cut of this face gives 0.77 J/m², as the mean of its two sides.", "The remaining notes are on the crystal's structure and ground state.", "The ground state's bands, in r²SCAN+rVV10, touch or overlap only slightly, and that functional can close a real gap."]}, "run_times": {"this_property": ["The learned potential PET-OMat, first guess at the structure, which DFT may not use (8 atoms): 11 s on 4 vCPUs (Intel Xeon).", "The learned potential PET-OMat, screening and relaxations of candidate slabs, 3 runs (at most 112 atoms): from 59 s (1 face) to 5.7 min (9 faces) on 16 vCPUs, summing to 8.0 min.", "r²SCAN+rVV10 relaxation in a fixed cell, 5 runs (cell with vacuum): from 33 s (24 atoms, 16 k-points, 6 steps) to 2.7 min (32 atoms, 18 k-points, 15 steps) on 16 vCPUs (AMD EPYC), summing to 9.2 min.", "r²SCAN+rVV10 single point, 7 runs: from 28 s (24 atoms, 36 k-points, cell with vacuum) to 2.5 min (48 atoms, 24 k-points, cell with vacuum) on 16 vCPUs (AMD EPYC), summing to 7.4 min.", "r²SCAN+rVV10 single point, 2 runs (8 atoms): 29 s (648 k-points) and 67 s (810 k-points) on 4 vCPUs (AMD EPYC).", "r²SCAN+rVV10 single point with band energies, 3 runs (bands at 14 k-points, cell with vacuum): from 65 s (24 atoms, 54 k-points) to 1.7 min (32 atoms, 45 k-points) on 16 vCPUs (AMD EPYC), summing to 4.5 min.", "Together these used 7.8 vCPU-hours.", "These runs were for 5 cuts of its faces together."]}}